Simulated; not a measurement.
{"formula": "CoP2", "space_group": "P2_1/c", "property": "surface energy and band edges", "of": {"face": "(1 0 0)", "termination": "P, with Co at 0.58 Å beneath it as cut"}, "method": {"name": "r²SCAN on a slab, with HSE06 for the band edges that are marked so", "program": "dft", "known_error": "In our tests on ten faces, ionisation energies were on average 0.4 eV off in HSE06 and 0.8 in r²SCAN, and up to 1.1 and 1.7 too low (MgO), and seven faces' affinities 0.3 and 0.4 eV off on average, and up to 0.9 and 1.2; the surface energy is untested."}, "notes": ["The slab has no spin, so any moment that Co would take up at the face is left out.", "The band edges are the crystal's own, and leave out the face's states in the gap.", "The cut breaks 13.0 Co–P (2.27 Å) bonds per nm², for the two new faces together.", "The slab is bare and stoichiometric. A learned potential (PET-OMat) chose its cut and starting positions, from which r²SCAN relaxed it, with its middle held. A reconstruction may have been missed."], "caution": "Some of these results are doubtful; see the notes after them.", "values": {"surface_energy_J_per_m2": 1.31, "ionisation_energy_eV": 5.2, "electron_affinity_eV": 4.64, "ionisation_energy_hse06_eV": 5.38, "electron_affinity_hse06_eV": 4.61, "gap_at_face_eV": 0.06, "empty_surface_states_below_conduction_bottom_eV": 0.5, "tensile_surface_stress_averaged_over_directions_N_per_m": 0.8, "outer_atoms_move_out_from_slab_middle_A": {"P": -0.16}}, "structure": {"cell": {"a": 5.519, "b": 5.523, "c": 5.586, "beta": 114.34}, "sites": [["Co", "4e", 0.2279, 0.0019, 0.2123], ["P", "4e", 0.1607, 0.1279, 0.8187], ["P", "4e", 0.3424, 0.6262, 0.1327]], "relaxed_in": "r²SCAN", "starting_structure": "a measured one from the Crystallography Open Database", "slab": {"atoms": 48, "thickness_A": 20.1, "surface_cell": {"a": 5.52, "b": 5.59, "gamma": 90.0}}}, "ground_state": {"method": "r²SCAN", "program": "dft", "energy_above_hull_meV_per_atom": 0, "magnetic_order": "none"}, "notes_on_the_results": {"notes": ["The band edges in HSE06 rest on its gap for the crystal, of 0.77 eV. If this gap lies between the filled and the empty d levels of Co, HSE06 may overstate it, since in pyrite it sets such levels over 1 eV farther apart than GW does (Zhang and Jiang, 2021, Front. Chem. 9, 747972).", "Another cut of this face gives 1.4 J/m².", "The remaining notes are on the crystal's structure and ground state.", "Learned potentials relaxed some other structures of this formula and put them higher, and DFT didn't calculate them, so one may still be lower.", "At its size, the gap in r²SCAN is typically 20 to 40% too narrow, by our tests, and can be under half the real one."]}, "run_times": {"this_property": ["The learned potential PET-OMat, first guess at the structure, which DFT may not use (12 atoms): 7 s on 4 vCPUs (AMD EPYC).", "The learned potential PET-OMat, screening and relaxations of candidate slabs, 3 runs (at most 128 atoms): from 49 s (1 face) to 5.2 min (14 faces) on 16 vCPUs (AMD EPYC), summing to 6.8 min.", "r²SCAN relaxation in a fixed cell, 10 runs (cell with vacuum): from 18 s (24 atoms, 16 k-points, 8 steps) to 59 s (36 atoms, 49 k-points, 6 steps) on 16 vCPUs (AMD EPYC), summing to 4.8 min.", "r²SCAN single point, 11 runs: from 13 s (36 atoms, 16 k-points, cell with vacuum) to 60 s (48 atoms, 100 k-points, cell with vacuum) on 16 vCPUs (AMD EPYC), summing to 5.5 min.", "r²SCAN single point, 5 runs: from 15 s (12 atoms, 252 k-points) to 42 s (24 atoms, 16 k-points, cell with vacuum) on 4 vCPUs (AMD EPYC), summing to 2.1 min.", "r²SCAN single point with band energies, 2 runs (36 k-points, cell with vacuum): 47 s (48 atoms, bands at 28 k-points) and 61 s (36 atoms, bands at 38 k-points) on 16 vCPUs (AMD EPYC).", "r²SCAN single point with band energies, 2 runs (12 atoms, bands at 1 k-point): 10 s (90 k-points) and 21 s (144 k-points) on 4 vCPUs (AMD EPYC).", "HSE06 single point with band energies (12 atoms, 90 k-points, bands at 9 k-points): 32 s on 16 vCPUs (AMD EPYC).", "HSE06 single point, 4 runs (cell with vacuum): from 3.2 min (24 atoms, 9 k-points) to 34 min (36 atoms, 16 k-points) on 16 vCPUs (AMD EPYC), summing to 52 min.", "Together these used 19 vCPU-hours.", "These runs were for 4 cuts of its faces together."]}}